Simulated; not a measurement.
{"formula": "ZrNi4P2", "space_group": "P4_2/mnm", "property": "relaxed structure and formation energy", "method": {"name": "r²SCAN", "program": "dft", "known_error": "On compounds other than oxides and halides in our tests, it missed measured formation enthalpies by 0.06 eV per atom and volumes by 1.6% on average. Its competing phases and elements may have used one too. Put on one zero, their energies agreed within 0.13 meV per atom in nine of ten, but about one magnetic run in fifty ended in another state."}, "notes": ["A learned potential took the relaxation's first steps, and DFT finished it. No distortion of lower symmetry was looked for, except any that an order of spins or orbitals brings, so the crystal may be unstable against one.", "The hull is built from a list of measured and predicted phases of these elements, in the same method. Most of those were relaxed by a learned potential and then loosely by DFT, which in a few left the potential's cell as it was.", "In our tests the cohesive energies of 22 transition metals missed by 0.4 eV per atom on average, and a compound carries its elements' errors in proportion.", "The states at the Fermi level are averaged over about 0.1 eV.", "The formation energy is relative to ω-Zr (lower in r²SCAN than its usual form), ferromagnetic fcc Ni and black P (measured enthalpies usually start from red P or else from white P, which lies higher).", "Our list of phases has no other structure of this formula, so none was compared."], "structure": {"cell": {"a": 6.895, "c": 3.546}, "sites": [["Zr", "2a", 0, 0, 0], ["Ni", "8i", 0.1656, 0.5843, 0], ["P", "4f", 0.2803, 0.2803, 0]], "relaxed_in": "r²SCAN", "before_relaxation": {"source": "a calculated one from the Materials Project", "space_group": "P4_2/mnm", "cell": {"a": 6.897, "c": 3.541}, "sites": [["Zr", "2a", 0, 0, 0], ["Ni", "8i", 0.1659, 0.584, 0], ["P", "4f", 0.2806, 0.2806, 0]]}}, "values": {"formation_energy_eV_per_atom": -0.846, "energy_above_hull_meV_per_atom": 0, "cohesive_energy_eV_per_atom": 5.29, "band_gap_eV": 0.0, "states_at_fermi_level_per_eV_per_atom": 0.82, "unenhanced_sommerfeld_coefficient_mJ_per_K2_per_mol_of_atoms": 1.94, "density_g_per_cm3": 7.64, "volume_Å3_per_atom": 12.04, "magnetic_order": "none", "dimensions_of_bonding": 3, "is_polar": false, "nearest_neighbours_Å": {"Ni–P": 2.24, "Zr–P": 2.73}, "neighbours": {"Zr": "6 P (2 at 2.73 and 4 at 2.78 Å), 12 Ni (8 at 2.97 and 4 at 3.09 Å) and 2 Zr at 3.55 Å [ZrP₆ octahedron, angles 79 to 101°]", "Ni": "3 P (1 at 2.24 and 2 at 2.26 Å), 6 Ni (1 at 2.44, 4 at 2.53 and 1 at 2.56 Å) and 3 Zr (2 at 2.97 and 1 at 3.09 Å)", "P": "6 Ni (2 at 2.24 and 4 at 2.26 Å) and 3 Zr (1 at 2.73 and 2 at 2.78 Å)"}, "lowest_mixture_of_other_formulas": [{"formula": "Zr6Ni20P13", "space_group": "P-6", "share_of_atoms": 0.743, "formation_energy_eV_per_atom": -0.939, "structure_is_from": "the Materials Project"}, {"formula": "Zr3Ni7P4", "space_group": "C2/m", "share_of_atoms": 0.133, "formation_energy_eV_per_atom": -0.968, "structure_is_by_analogy": true}, {"formula": "Ni", "share_of_atoms": 0.124}], "energy_above_that_mixture_meV_per_atom": -20}, "notes_on_the_results": {"notes": ["Through its 6 P, Zr shares edges with 2 Zr and 12 Ni, and corners with 8 Zr (Zr–P–Zr 140°) and 12 Ni. Through its 3 P, Ni shares edges with 3 Zr and 1 Ni, and corners with 3 Zr and 13 Ni (Ni–P–Ni 69 to 144°).", "The relaxed crystal is itself among the listed phases, one from the Materials Project, and the Materials Project or the COD lists a sample in its space group.", "No lower state came from starting with parallel or opposed spins. The relaxation ended with a net 0.33 μB in its cell of 14 atoms, which counts as only a trace, so the final run had no spin."]}, "run_times": {"relaxation_and_ground_state": ["r²SCAN single point, 17 runs (14 atoms): from 9 s (180 k-points, light settings) to 33 s (180 k-points, spin-polarised, light settings) on 4 vCPUs (AMD EPYC), summing to 5.8 min.", "r²SCAN single point, 2 runs (spin-polarised, light settings): 18 s (14 atoms, 180 k-points) and 22 s (28 atoms, 96 k-points) on 16 vCPUs (AMD EPYC).", "r²SCAN relaxation (14 atoms, 216 k-points, spin-polarised, 5 steps): 18 s on 16 vCPUs (AMD EPYC).", "r²SCAN single point with band energies (14 atoms, 252 k-points, bands at 148 k-points): 10 s on 16 vCPUs (AMD EPYC).", "Together these used 42 vCPU-minutes."]}}